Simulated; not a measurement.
{"formula": "AgMg2GaTe4", "space_group": "I-42m", "property": "point defect", "of": {"defect": "Mg on Ga's site"}, "method": {"name": "r²SCAN+rVV10 supercell at one k-point, searched from several starting structures in PBEsol, corrected for its size, and set against HSE06's band edges", "program": "VASP 6.6.1, with our DFT code for the band edges and the permittivity, and pydefect 0.10.1 for the correction", "known_error": "This sort of defect wasn't checked systematically, but donors' levels deeper than 0.1 eV were 0.4 eV from measured ones on average, and anion vacancies' 0.6 eV; formation energies were 0.5 eV off for Schottky and Frenkel pairs, nearly all in halides, and a like calculation of neutral oxygen vacancies was 0.8 eV off."}, "notes": ["Charges from +1 to −1 were calculated, in a supercell of 48 atoms whose images lie 11.9 Å apart. There, at one mean-value k-point, away from Γ, VASP relaxed eight defect structures with PBEsol, and then, with r²SCAN+rVV10, the best at each charge that the defect held. A relaxation stops, often at its first step in the second functional, once it is predicted to gain under 4 meV more in the first or 8 meV in the second, and that gain is counted. One that runs out of steps may have up to 50 meV left. The size correction (after Kumagai and Oba) uses a static permittivity of 8.9.", "The remaining notes are on the crystal's structure and ground state.", "r²SCAN+rVV10 puts Cu's and Ag's filled d levels too high, so such a compound's gap is typically 0.6 to 1.1 eV too narrow, and can close.", "With spin–orbit coupling a gap in r²SCAN+rVV10 is usually too narrow, so it needn't be nearer the real one than the gap without."], "caution": "Some of these results are doubtful; see the notes after them.", "values": {"host_band_gap_eV": 2.18, "stable_charges": [0, -1], "transition_levels": [{"charges": "0/-1", "above_valence_band_eV": 0.11, "below_conduction_band_eV": 2.07, "kind": "probably a shallow acceptor"}], "formation_energy_with_fermi_level_at_valence_band_top_eV": {"0": 1.14, "-1": 1.25}, "formation_energy_with_fermi_level_in_mid_gap_eV": 0.16, "growth_for_these_energies": {"favours_the_defect": "most", "chemical_potentials_from_elements_at_0_K_eV": {"Mg": -1.97, "Ga": -0.95}, "in_equilibrium_with": ["the phases into which the crystal would decompose, in its place", "solid MgTe from the Materials Project", "solid AgGaTe₂ from the Materials Project", "solid Ag₂Te from the Materials Project", "solid MgTe₂ from the Materials Project"]}, "opposite_growth": {"chemical_potentials_from_elements_at_0_K_eV": {"Mg": -1.78, "Ga": -0.55}, "in_equilibrium_with": ["the phases into which the crystal would decompose, in its place", "solid MgTe from the Materials Project", "solid GaTe from the Materials Project"], "adds_to_formation_energy_eV": 0.21}, "unpaired_electrons": {"0": 1, "-1": 0}}, "structure": {"cell": {"a": 6.403, "c": 12.398}, "sites": [["Ag", "2a", 0, 0, 0], ["Mg", "4d", 0, 0.5, 0.25], ["Ga", "2b", 0, 0, 0.5], ["Te", "8i", 0.2383, 0.2383, 0.3792]], "relaxed_in": "r²SCAN+rVV10", "starting_structure": "a calculated one from the Alexandria database"}, "ground_state": {"method": "r²SCAN+rVV10", "program": "our DFT code", "energy_above_hull_meV_per_atom": 15, "magnetic_order": "none"}, "notes_on_the_results": {"notes": ["Aligned by the mean electrostatic potential, HSE06's valence-band top lies 0.29 eV below r²SCAN+rVV10's, and its conduction-band bottom 0.16 eV above r²SCAN+rVV10's, whose gap is 1.73 eV with the supercell's settings. These values leave out spin–orbit coupling, which narrows the ground state's gap by 0.20 eV. Unless it is said below, a deep level stays put while those edges move, so its depth changes by that edge's shift.", "At a charge of 0 the hole has a wide orbital made of the band's own states, so that hole's energy is counted from the valence-band top, and moves with it from r²SCAN to HSE06.", "At a charge of −1, it has 4 Te at 2.74 Å, where Ga had 4 Te at 2.63 Å. At a charge of 0, with one unpaired electron and 43% of the atoms' spin on four Te and two Ag, it has 4 Te at 2.74 to 2.78 Å, where Ga had 4 Te at 2.63 Å.", "These energies put the crystal 15 meV per atom above its competing phases of other formulas, which is within the functional's error, so it is taken as level with them, which narrows the chemical potentials' range or fixes them.", "With the Fermi level less than 0.93 eV below the conduction-band bottom its energy is below zero, so it would form until it had pushed the Fermi level back.", "The level (0/−1) is probably shallow, since nearly all of its depth is the correction for the cell's size. Only the nearest neighbours are listed, so longer bonds may be left out."]}, "run_times": {"this_property": ["Our DFT code, r²SCAN single point, 2 runs (8 atoms): 10 s (36 k-points) and 12 s (147 k-points) on 4 vCPUs (AMD EPYC).", "Our DFT code, r²SCAN single point with band energies, 3 runs (8 atoms): from 8 s (36 k-points, bands at 3 k-points) to 14 s (36 k-points, bands at 39 k-points) on 4 vCPUs (AMD EPYC), summing to 35 s.", "Our DFT code, HSE06 single point with band energies (8 atoms, 75 k-points, bands at 2 k-points): 93 s on 16 vCPUs (AMD EPYC).", "Our DFT code, r²SCAN DFPT Γ-point phonons, permittivity and Born charges with their ground state (8 atoms, 75 k-points, 7×7×7 k-mesh for the density and further k-points of its own for the field's response): 78 s on 16 vCPUs (AMD EPYC).", "pydefect, finite-size charge corrections, 7 runs: 2 s each on 4 vCPUs, summing to 14 s.", "Its runs, timed or not, include those on the perfect crystal, and any on an element, but not those behind its hull of competing phases."]}}